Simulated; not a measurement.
{"formula": "Co2IrSb6", "space_group": "P-31m", "property": "Bader charges", "method": {"name": "r²SCAN, with Bader's analysis of the density", "program": "our DFT code", "known_error": "In our tests on over 100 crystals, our DFT code's and VASP's mean charges of an element differed by 0.01 e in the median, and by about 0.3 e at most, in perchlorates, where our DFT code's match a calculation with all the electrons."}, "notes": ["A Bader charge is not an oxidation state: in a salt it's usually smaller, and in an alloy it also counts how the atoms share the space.", "Our own script averages the atoms' charges, and gives any maximum of the density on a bond between two like atoms of a non-metal or metalloid to those atoms.", "Electrons between the atoms, as in an electride, count as an atom's unless the density has a maximum there.", "The values leave out spin–orbit coupling.", "The remaining notes are on the crystal's structure and ground state.", "r²SCAN puts the magnetic metals Cr, Fe and Co too low in energy beside many of their compounds, so one that has been made can seem unstable, most of all where that element is among its competing phases."], "values": {"mean_charges_e": {"Co": -0.34, "Ir": -0.9, "Sb": 0.26}, "mean_basin_volumes_Å3": {"Co": 13.6, "Ir": 22.5, "Sb": 24.0}}, "structure": {"cell": {"a": 6.599, "c": 5.137}, "sites": [["Co", "2c", "1/3", "2/3", 0], ["Ir", "1b", 0, 0, 0.5], ["Sb", "6k", 0.3483, 0, 0.2496]], "relaxed_in": "r²SCAN", "starting_structure": "a calculated one from the Alexandria database"}, "ground_state": {"method": "r²SCAN", "program": "our DFT code", "energy_above_hull_meV_per_atom": 139, "magnetic_order": "none"}, "run_times": {"this_property": ["Our DFT code, r²SCAN single point with Bader charges (9 atoms, 640 k-points): 91 s on 4 vCPUs (Intel Xeon)."]}}